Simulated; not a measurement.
{"material": "amorphous Al₂Si₂O₇ on Si", "family": "amorphous insulators on silicon, germanium and other cubic channels", "design": {"channel": "Si", "host": "Si", "guest": "Al", "share": 0.5, "nitrogen": 0}, "what": "one cell of amorphous Al₂Si₂O₇", "formula": "Al22O77Si22", "method": "Quenched from the melt with the learned potential PET-MAD, which also gave the vibrations, and relaxed with its cell in r²SCAN (our DFT code). The gap with vibrations is from one snapshot, so its difference from the gap at rest is noisy. A gap is at Γ. It passes over one filled level for every 20 anions, and up to as many empty ones that are spread over fewer than ten atoms. The optical permittivity is from r²SCAN in VASP.", "check_against_measurements": {"summary": "This method failed its check, against internal photoemission from one group on 12 channels and photoemission from seven groups on silicon. Between channels, a change in the insulator's conduction edge over the channel's valence edge was 0.68 eV off (root mean square), where 0.5 was allowed and predicting no change gives 0.70. A change of insulator was 0.69 eV off for electrons, against 0.64, and 0.87 for holes, against 0.92. Without silica, both were about twice as far off as predicting no change. Against internal photoemission, the conduction edges of insulators other than silica lay 0.5 eV too low on silicon, on average, and 0.5 eV too high on germanium. Barriers for holes were 0.7 eV too high on average, and Al₂O₃'s and HfO₂'s on silicon 0.9 to 2.3 eV too high. Nine of the alloy channels weren't compared, SiGe among them. The channel's gap, which the barrier for electrons subtracts, is unchecked, as are the density, the permittivity and the bonds.", "properties": {}}, "caveats": ["By our own rule, a cell is partly crystallised if its cations' strongest Bragg peak is over half a perfect crystal's. Glassy ones have 0.15 to 0.4 of it, and some lie between.", "The hybrid's gaps of these glasses can miss those of real films by about 2 eV either way. Silica's is 9.9 eV against a measured 8.9 (Afanas'ev and Stesmans, 2000)."], "quench_ps": 13.8, "partly_crystallised": false, "density_g_cm3": 2.221, "optical_permittivity_zz": 2.167, "gap_ev": {"r2scan": 5.203, "hse06": 6.295, "dielectric_dependent_pbe0": 9.22, "dielectric_dependent_pbe0_with_vibrations": 8.784}, "cations": {"Al": {"anions_around": 4.227, "median_bond_angstrom": 1.783}, "Si": {"anions_around": 4.0, "median_bond_angstrom": 1.62}}, "largest_force_left_ev_angstrom": 0.061, "structure_from_learned_potential": {"lattice_angstrom": [[12.226, 0.0, 0.0], [0.0, 12.226, 0.0], [0.0, 0.0, 12.226]], "sites_fractional": [["O", 0.9758, 0.1618, 0.9932], ["O", 0.7204, 0.4867, 0.1079], ["O", 0.4977, 0.292, 0.1968], ["O", 0.8921, 0.4316, 0.7654], ["Al", 0.4154, 0.5443, 0.1316], ["O", 0.5004, 0.3901, 0.8087], ["Al", 0.695, 0.2099, 0.9405], ["O", 0.8964, 0.1061, 0.566], ["Al", 0.5959, 0.3952, 0.1322], ["O", 0.4941, 0.7461, 0.6032], ["O", 0.4614, 0.3812, 0.4248], ["O", 0.8836, 0.5809, 0.0091], ["Si", 0.5561, 0.6385, 0.5549], ["O", 0.2015, 0.6713, 0.8008], ["Al", 0.4638, 0.8835, 0.8724], ["O", 0.3773, 0.9908, 0.8917], ["Al", 0.3433, 0.118, 0.9285], ["Al", 0.0324, 0.4227, 0.7526], ["Al", 0.1215, 0.9723, 0.3816], ["Al", 0.2226, 0.0113, 0.1867], ["Si", 0.1933, 0.2327, 0.6283], ["O", 0.6224, 0.2628, 0.0541], ["Si", 0.9834, 0.1628, 0.4871], ["Si", 0.966, 0.3612, 0.3475], ["O", 0.1396, 0.9964, 0.0434], ["Al", 0.3928, 0.3393, 0.2903], ["Si", 0.0583, 0.9043, 0.9888], ["O", 0.1285, 0.3371, 0.0702], ["Al", 0.5202, 0.494, 0.359], ["O", 0.1446, 0.3036, 0.7412], ["O", 0.6992, 0.0663, 0.6839], ["Si", 0.3692, 0.0578, 0.6328], ["O", 0.6829, 0.6881, 0.0439], ["O", 0.0478, 0.8039, 0.0749], ["O", 0.4784, 0.0987, 0.7026], ["O", 0.2506, 0.0235, 0.343], ["Si", 0.7918, 0.6431, 0.4771], ["Al", 0.4196, 0.4583, 0.9121], ["O", 0.0852, 0.2122, 0.5597], ["O", 0.4193, 0.4851, 0.2581], ["O", 0.5551, 0.862, 0.149], ["O", 0.3799, 0.7874, 0.7819], ["Si", 0.9995, 0.5798, 0.9462], ["Si", 0.0919, 0.7491, 0.8002], ["O", 0.9871, 0.7538, 0.2791], ["O", 0.5174, 0.5347, 0.6335], ["O", 0.2799, 0.4056, 0.9153], ["O", 0.0292, 0.4536, 0.4204], ["O", 0.4119, 0.1928, 0.0264], ["O", 0.8555, 0.7587, 0.4722], ["O", 0.4077, 0.109, 0.5176], ["Al", 0.2153, 0.6698, 0.0791], ["Si", 0.561, 0.7504, 0.0721], ["O", 0.761, 0.6008, 0.3556], ["O", 0.1114, 0.9248, 0.2419], ["O", 0.251, 0.1124, 0.6638], ["O", 0.0309, 0.0742, 0.4047], ["O", 0.064, 0.4904, 0.6334], ["O", 0.2857, 0.7411, 0.9793], ["O", 0.0615, 0.4683, 0.8908], ["Si", 0.5955, 0.0538, 0.7605], ["Si", 0.5134, 0.1954, 0.1065], ["O", 0.1938, 0.7286, 0.2046], ["O", 0.264, 0.3457, 0.2342], ["Si", 0.7486, 0.5764, 0.0096], ["O", 0.7697, 0.0945, 0.9642], ["Al", 0.1406, 0.7579, 0.5628], ["O", 0.723, 0.5264, 0.8882], ["O", 0.5107, 0.3065, 0.6303], ["O", 0.4761, 0.9866, 0.3194], ["O", 0.3597, 0.2219, 0.8188], ["O", 0.3548, 0.9762, 0.1447], ["O", 0.4911, 0.4549, 0.0405], ["O", 0.522, 0.6117, 0.4327], ["O", 0.0631, 0.6542, 0.4909], ["O", 0.6871, 0.6534, 0.5595], ["Al", 0.411, 0.2706, 0.501], ["Si", 0.0071, 0.5332, 0.5235], ["Al", 0.381, 0.0735, 0.3768], ["Si", 0.0825, 0.7982, 0.2039], ["O", 0.1704, 0.1548, 0.1639], ["O", 0.0549, 0.3019, 0.2704], ["O", 0.4868, 0.6631, 0.1352], ["Al", 0.9838, 0.7608, 0.4183], ["Si", 0.4819, 0.9669, 0.1888], ["O", 0.5128, 0.785, 0.9563], ["Al", 0.8372, 0.0808, 0.6851], ["O", 0.7601, 0.3149, 0.8797], ["O", 0.3705, 0.928, 0.6274], ["Al", 0.7595, 0.496, 0.2612], ["O", 0.6269, 0.4412, 0.2741], ["O", 0.9231, 0.2653, 0.4291], ["O", 0.29, 0.3003, 0.574], ["Al", 0.1085, 0.1425, 0.03], ["Si", 0.5566, 0.4231, 0.6868], ["O", 0.278, 0.7425, 0.5848], ["Al", 0.2373, 0.2857, 0.8523], ["O", 0.9381, 0.9539, 0.9693], ["O", 0.8767, 0.5546, 0.5335], ["Si", 0.3182, 0.6914, 0.8625], ["O", 0.098, 0.5887, 0.0368], ["O", 0.2056, 0.1707, 0.931], ["O", 0.3785, 0.2144, 0.3621], ["O", 0.5779, 0.935, 0.8041], ["Si", 0.8957, 0.0756, 0.9334], ["O", 0.9957, 0.674, 0.8545], ["O", 0.5914, 0.1667, 0.8412], ["O", 0.2825, 0.5407, 0.0802], ["Al", 0.1773, 0.4583, 0.0097], ["O", 0.0664, 0.7852, 0.6788], ["Si", 0.7697, 0.4246, 0.8105], ["Al", 0.4867, 0.2426, 0.764], ["O", 0.3958, 0.5875, 0.8629], ["O", 0.9094, 0.0835, 0.8015], ["O", 0.0933, 0.8543, 0.461], ["Si", 0.158, 0.2895, 0.1918], ["O", 0.6863, 0.4198, 0.7046], ["O", 0.8696, 0.4114, 0.276], ["O", 0.5491, 0.0748, 0.141], ["O", 0.1074, 0.8572, 0.8759], ["Si", 0.3801, 0.7965, 0.6434]]}, "structure_after_r2scan": {"lattice_angstrom": [[12.096, 0.375, 0.068], [0.375, 12.188, -0.174], [0.068, -0.174, 12.407]], "sites_fractional": [["O", 0.9753, 0.1578, 0.991], ["O", 0.7233, 0.4798, 0.1063], ["O", 0.501, 0.291, 0.1968], ["O", 0.8918, 0.4176, 0.7557], ["Al", 0.4138, 0.5488, 0.1384], ["O", 0.4995, 0.3871, 0.807], ["Al", 0.6936, 0.2041, 0.9333], ["O", 0.8954, 0.137, 0.5863], ["Al", 0.5978, 0.3913, 0.1317], ["O", 0.4901, 0.7429, 0.6087], ["O", 0.4627, 0.3788, 0.423], ["O", 0.882, 0.5773, 0.0034], ["Si", 0.554, 0.6337, 0.5559], ["O", 0.202, 0.6692, 0.797], ["Al", 0.463, 0.8812, 0.8713], ["O", 0.3759, 0.9941, 0.8911], ["Al", 0.3467, 0.1253, 0.9266], ["Al", 0.0322, 0.4262, 0.7448], ["Al", 0.1195, 0.9758, 0.3846], ["Al", 0.2231, 0.0147, 0.1885], ["Si", 0.1958, 0.2396, 0.6265], ["O", 0.6237, 0.2586, 0.0503], ["Si", 0.98, 0.1765, 0.4977], ["Si", 0.9686, 0.364, 0.3516], ["O", 0.1466, 0.9939, 0.0426], ["Al", 0.3926, 0.3385, 0.2916], ["Si", 0.0679, 0.9016, 0.991], ["O", 0.1238, 0.3486, 0.0786], ["Al", 0.5166, 0.4906, 0.3595], ["O", 0.1466, 0.3107, 0.7395], ["O", 0.7083, 0.0525, 0.6906], ["Si", 0.3734, 0.0582, 0.6299], ["O", 0.6786, 0.6792, 0.0398], ["O", 0.0692, 0.8014, 0.0762], ["O", 0.4837, 0.0951, 0.6971], ["O", 0.2475, 0.0279, 0.345], ["Si", 0.7874, 0.6475, 0.4687], ["Al", 0.4207, 0.4586, 0.9165], ["O", 0.0873, 0.2242, 0.5587], ["O", 0.415, 0.486, 0.2606], ["O", 0.5609, 0.8585, 0.1469], ["O", 0.3743, 0.7878, 0.7849], ["Si", 0.9992, 0.5803, 0.9411], ["Si", 0.0876, 0.7486, 0.7988], ["O", 0.986, 0.7682, 0.2773], ["O", 0.5201, 0.5314, 0.633], ["O", 0.2813, 0.4077, 0.9223], ["O", 0.0384, 0.4535, 0.4187], ["O", 0.4146, 0.1952, 0.0258], ["O", 0.8481, 0.7618, 0.4643], ["O", 0.4092, 0.1048, 0.5155], ["Al", 0.2055, 0.6776, 0.0767], ["Si", 0.5566, 0.7468, 0.0704], ["O", 0.7535, 0.6066, 0.3493], ["O", 0.112, 0.9322, 0.2434], ["O", 0.2532, 0.1185, 0.6624], ["O", 0.0226, 0.0767, 0.4194], ["O", 0.0611, 0.4981, 0.631], ["O", 0.2775, 0.7422, 0.9781], ["O", 0.0576, 0.4699, 0.8801], ["Si", 0.5987, 0.0443, 0.7602], ["Si", 0.5166, 0.1938, 0.1046], ["O", 0.1981, 0.7259, 0.2103], ["O", 0.2644, 0.3442, 0.2329], ["Si", 0.7482, 0.5649, 0.0073], ["O", 0.7698, 0.0877, 0.9623], ["Al", 0.133, 0.7613, 0.5631], ["O", 0.7224, 0.5088, 0.89], ["O", 0.51, 0.3029, 0.6285], ["O", 0.4812, 0.9868, 0.3172], ["O", 0.3596, 0.2244, 0.8184], ["O", 0.3581, 0.9785, 0.1473], ["O", 0.4919, 0.4549, 0.0435], ["O", 0.5157, 0.6069, 0.4369], ["O", 0.061, 0.658, 0.4878], ["O", 0.684, 0.6537, 0.5546], ["Al", 0.4139, 0.2709, 0.499], ["Si", 0.0093, 0.5377, 0.5195], ["Al", 0.3796, 0.0737, 0.3767], ["Si", 0.0876, 0.8045, 0.2088], ["O", 0.1732, 0.1569, 0.1567], ["O", 0.0576, 0.2934, 0.2764], ["O", 0.483, 0.6655, 0.1355], ["Al", 0.9798, 0.766, 0.415], ["Si", 0.4865, 0.9675, 0.1883], ["O", 0.5058, 0.7834, 0.958], ["Al", 0.8429, 0.0835, 0.6955], ["O", 0.7645, 0.2958, 0.8653], ["O", 0.3703, 0.9288, 0.6318], ["Al", 0.7569, 0.4972, 0.2578], ["O", 0.6273, 0.4404, 0.2706], ["O", 0.9202, 0.2781, 0.4353], ["O", 0.2909, 0.3038, 0.5724], ["Al", 0.1103, 0.1392, 0.0261], ["Si", 0.5555, 0.418, 0.6864], ["O", 0.2715, 0.7495, 0.5894], ["Al", 0.2331, 0.2933, 0.8537], ["O", 0.9419, 0.9494, 0.9845], ["O", 0.8764, 0.5584, 0.5226], ["Si", 0.3152, 0.6921, 0.8623], ["O", 0.0961, 0.5888, 0.0324], ["O", 0.2045, 0.1799, 0.9313], ["O", 0.38, 0.2146, 0.3632], ["O", 0.5775, 0.9278, 0.803], ["Si", 0.8991, 0.0676, 0.936], ["O", 0.9933, 0.681, 0.8591], ["O", 0.5891, 0.1608, 0.8395], ["O", 0.2825, 0.5472, 0.0852], ["Al", 0.1845, 0.461, 0.0246], ["O", 0.056, 0.7826, 0.68], ["Si", 0.771, 0.4093, 0.805], ["Al", 0.486, 0.2404, 0.7596], ["O", 0.3981, 0.5862, 0.864], ["O", 0.9189, 0.0629, 0.8061], ["O", 0.0887, 0.8569, 0.4599], ["Si", 0.1577, 0.2914, 0.192], ["O", 0.6863, 0.4085, 0.7027], ["O", 0.8738, 0.4164, 0.2781], ["O", 0.5518, 0.0721, 0.1399], ["O", 0.1078, 0.8576, 0.8729], ["Si", 0.3735, 0.7977, 0.649]]}, "run_times": ["r²SCAN and HSE06 on the channel's crystal in our DFT code (8 atoms): 26 s on 16 vCPUs (Intel Xeon).", "melt, quench and vibrations of the glass with PET-MAD, 6 runs (121 atoms): 1,973 to 2,787 s each on 4 vCPUs (AMD EPYC).", "r²SCAN relaxation of the glass in our DFT code, 6 runs (121 atoms): 88 to 274 s each on 16 vCPUs (AMD EPYC).", "levels of the glass in our DFT code, once with HSE06 and twice with dielectric-dependent PBE0, 6 runs (121 atoms): 221 to 248 s each on 16 vCPUs (AMD EPYC).", "melt and quench of the insulator on the channel with PET-MAD, 10 runs (236 atoms): 491 to 3,204 s each on 16 vCPUs (AMD EPYC, Intel Xeon).", "r²SCAN relaxation of the stack in our DFT code, 10 runs (236 atoms): 77 to 493 s each on 16 vCPUs (AMD EPYC, Intel Xeon)."]}